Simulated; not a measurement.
{"material": "amorphous SiO₂/largely crystalline HfO₂ with an oxide layer of 50% Lu and 50% Nb, at 3.6×10¹⁴ cations/cm²", "family": "thinner and thicker dipole layers between amorphous silica and largely crystalline hafnia", "design": {"dopant": "Lu", "codopant": "Nb", "share": 50, "cations": 4}, "added_cations_1e14_per_cm2": {"Lu": 1.81, "Nb": 1.81}, "method": "Learned potentials made this structure. NEP89 quenched the two films, and PET-MAD relaxed them, and then, with every mass set to 25 u, melted the middle of the stack at 5000 K, held it at 3200 K for 4.5 ps, cooled it to 1400 K in 9 ps and then to 100 K, and relaxed it. r²SCAN at 500 eV (PAW, Γ point, dipole correction) then relaxed it for up to 12 steps, towards 0.12 eV/Å. Atoms tagged 0 stayed where the potentials put them, and those tagged 2 moved as one body. The undoped stacks' and crystalline oxides' values were calculated beforehand in the DFT code, with the same PAW files. A threshold shift is the vacuum step of a blank, which is the same stack with a layer of HfO₂, less this stack's. The blank's layer has as many cations as this one. What HSE06 adds to the blank is taken from a blank with eight. No cell was tested for whether bonds still join the silica to the hafnia.", "check_against_measurements": "At this dose the method failed its check. With La, Al and Y, mean shifts from the blank were 0.165 V off, where predicting no shift gives 0.166, though the three came out in the measured order. From the stack with no layer, which wasn't the check's zero, they were 0.05 V off. The measured values were interpolated or scaled from other doses, and the other elements and quantities are unchecked at this one. No measured shift was compared for Lu. No measured shift was compared for Nb.", "limits": "There is no silicon channel, gate metal or fixed charge, and the layer was put at the interface by hand. The potentials have no explicit long-range electrostatics. PET-MAD's energies favour large dipoles more than r²SCAN's do, so it probably exaggerates differences between layers. The slab's free faces can set its gap. The melt's height is fixed by an assumed volume for each oxide, which the added thickness mostly repeats.", "note": "This is one small glass. Its step scatters from glass to glass by 0.6 to 1.2 V, depending on the layer, so only the mean of many is a prediction. A state's shares are as the DFT code divides it among the atoms, and another division would give other shares.", "zero_of_the_shifts": "The blank only adds HfO₂ to HfO₂, which should shift nothing, yet its vacuum step lies 0.21 ± 0.05 V from that of the stack with no layer, for an unknown cause. So the zero of these shifts is unsure by about that much, and those from the blank were mostly more negative than the measured ones. This layer's mean shift is negative from the blank and positive from the stack with no layer, so the calculation doesn't show which way it moves a threshold.", "threshold_shift_of_all_cells_V": {"mean": -0.045, "standard_error": 0.076, "cells": 127, "mean_from_the_stack_with_no_layer": 0.175}, "r2SCAN": {"vacuum_step_hafnia_less_silica_eV": -3.763, "slab_gap_eV": 1.955, "highest_filled_state_shares": {"O": 0.9, "Si": 0.04, "Hf": 0.0, "Lu": 0.06, "Nb": 0.0}, "lowest_empty_state_shares": {"O": 0.35, "Si": 0.01, "Hf": 0.08, "Lu": 0.01, "Nb": 0.55}, "threshold_shift_V": 2.956, "largest_force_left_eV_per_angstrom": 0.06, "dopants": {"Lu": {"effective_coordination_number": 5.1, "oxygen_bond_angstrom": 2.186, "share_of_its_oxygens_on_Si": 0.36, "share_of_its_oxygens_on_Hf": 0.64}, "Nb": {"effective_coordination_number": 3.71, "oxygen_bond_angstrom": 1.876, "share_of_its_oxygens_on_Si": 0.2, "share_of_its_oxygens_on_Hf": 0.7}}, "Si_O_Si_bridges": 43, "oxygens_on_one_Si": 11, "O_O_bonds": 0}, "HSE06_on_that_structure": {"vacuum_step_hafnia_less_silica_eV": -3.955, "slab_gap_eV": 3.104}, "structure_from_the_learned_potentials": {"cell_angstrom": [10.5, 10.5, 28.0], "elements": "O Si Si O O Si Si O O Si O O Si O O O O O Si O O O O O O O O O Si O O Si O O O Si Si O O O Si O O O Si O O Si O O Si Si Si O Si O O O O Si O O Si Si Si O Si Si O O O O Hf Hf O Hf Hf O O O Hf Hf O O O O O O O O O O Hf O O O Hf Hf Hf O O O O O O Hf O Hf O O O O O O O O O Hf Hf Hf O O O Hf O O O Hf O O Hf Hf Hf O O Hf O O Hf O O Hf O Hf O O O O O Lu Nb Nb O O Lu O", "tags": "100010111110100100110000101010101110111100001000010111000110101000100110121112112212122212122221121221112221121211222221211111121211212222111122111111111111", "positions_angstrom": [[10.354, 10.491, 10.14], [2.773, 7.508, 6.146], [5.548, 6.995, 6.95], [3.584, 1.217, 7.891], [2.502, 1.31, 10.322], [3.217, 6.475, 8.656], [10.459, 4.885, 10.647], [3.899, 8.153, 14.528], [4.571, 10.258, 9.926], [4.811, 9.49, 11.346], [8.311, 2.488, 9.272], [2.497, 7.604, 7.745], [5.05, 8.153, 15.585], [8.548, 8.969, 5.988], [0.393, 4.509, 6.724], [0.688, 8.868, 12.223], [6.854, 7.806, 7.462], [10.115, 5.268, 9.087], [3.836, 1.184, 9.499], [4.84, 7.851, 11.258], [9.142, 8.653, 8.558], [6.147, 5.694, 6.188], [2.276, 0.732, 5.758], [8.913, 0.657, 7.525], [1.224, 3.982, 10.924], [10.33, 0.14, 5.38], [0.714, 0.874, 12.622], [8.212, 4.478, 7.432], [10.4, 10.295, 11.778], [4.796, 1.503, 5.608], [9.164, 4.082, 11.258], [2.027, 4.667, 6.678], [2.74, 6.752, 10.21], [8.81, 10.12, 12.14], [6.718, 4.142, 10.484], [0.05, 9.358, 8.978], [5.317, 3.977, 9.694], [3.645, 10.003, 12.389], [6.22, 10.023, 11.975], [2.496, 7.356, 12.344], [6.69, 4.342, 6.889], [7.545, 0.778, 5.264], [4.416, 7.71, 5.994], [2.776, 3.269, 6.268], [7.518, 0.294, 11.41], [5.593, 3.934, 8.031], [2.401, 5.958, 5.71], [9.656, 5.201, 7.54], [9.346, 6.672, 6.929], [7.571, 1.903, 11.69], [8.824, 0.057, 5.993], [3.932, 6.467, 11.474], [1.255, 7.525, 11.193], [0.906, 8.253, 9.78], [1.202, 10.078, 6.086], [2.55, 5.073, 8.166], [4.798, 6.534, 8.31], [0.181, 6.33, 11.39], [4.774, 2.468, 9.947], [6.364, 1.635, 6.021], [4.414, 5.149, 10.378], [6.475, 1.238, 7.604], [7.967, 3.162, 10.724], [3.366, 1.736, 6.375], [7.773, 1.135, 8.587], [0.888, 9.844, 7.676], [4.097, 4.521, 13.959], [8.456, 7.984, 7.254], [6.737, 3.186, 5.776], [4.373, 5.698, 12.85], [7.484, 0.098, 9.788], [1.851, 8.677, 5.492], [4.267, 2.841, 18.679], [4.525, 2.067, 22.31], [4.967, 9.322, 16.785], [8.035, 3.044, 18.609], [1.215, 8.096, 18.579], [2.774, 0.919, 22.734], [8.083, 9.548, 17.27], [0.92, 1.719, 16.78], [2.772, 9.985, 21.206], [6.278, 9.983, 21.205], [0.997, 4.385, 17.026], [4.525, 3.32, 20.728], [9.402, 9.971, 15.201], [6.277, 8.61, 22.675], [9.775, 8.61, 22.686], [8.036, 8.572, 20.723], [6.25, 9.659, 19.06], [2.773, 6.172, 22.735], [6.145, 7.033, 18.955], [4.525, 0.596, 20.919], [9.772, 4.73, 21.211], [8.024, 5.848, 20.915], [6.276, 0.918, 22.733], [1.198, 6.938, 16.958], [7.822, 8.132, 18.706], [4.524, 7.318, 22.307], [2.722, 5.473, 17.063], [1.017, 8.572, 20.723], [8.027, 3.322, 20.726], [0.542, 9.814, 17.785], [7.675, 4.223, 16.832], [6.225, 1.961, 18.724], [1.024, 0.599, 20.918], [2.771, 4.731, 21.213], [4.523, 5.845, 20.92], [0.901, 3.07, 18.554], [6.489, 4.483, 19.145], [6.276, 3.36, 22.681], [2.263, 10.116, 15.377], [8.027, 0.599, 20.914], [3.017, 6.998, 18.66], [9.76, 7.457, 18.742], [1.024, 3.321, 20.731], [2.77, 8.611, 22.674], [6.275, 6.17, 22.733], [8.027, 2.066, 22.308], [6.275, 4.732, 21.21], [6.202, 5.527, 17.48], [4.526, 8.57, 20.723], [5.626, 4.136, 14.623], [2.882, 9.579, 18.846], [6.197, 0.539, 17.246], [4.832, 6.911, 16.677], [9.714, 1.79, 18.752], [4.289, 1.306, 17.248], [8.026, 7.318, 22.306], [7.794, 6.929, 17.032], [9.77, 3.358, 22.684], [9.763, 0.624, 16.884], [2.44, 9.148, 13.6], [1.021, 7.319, 22.307], [2.68, 4.348, 19.026], [9.772, 6.166, 22.735], [9.775, 9.98, 21.208], [9.774, 0.915, 22.736], [1.022, 5.846, 20.919], [4.546, 8.277, 18.602], [8.39, 2.939, 14.256], [8.011, 1.722, 16.922], [2.442, 0.398, 17.172], [2.774, 3.361, 22.686], [1.024, 2.065, 22.313], [6.557, 8.271, 14.954], [3.199, 5.148, 15.193], [2.492, 1.826, 18.836], [4.571, 4.309, 17.338], [6.203, 1.222, 15.345], [9.842, 5.836, 17.065], [7.003, 2.937, 15.25], [8.392, 8.442, 15.51], [9.659, 4.441, 18.967], [9.507, 7.096, 15.185], [2.029, 2.419, 11.956], [3.409, 3.245, 13.304]]}, "structure_after_r2SCAN": {"cell_angstrom": [10.5, 10.5, 28.0], "elements": "O Si Si O O Si Si O O Si O O Si O O O O O Si O O O O O O O O O Si O O Si O O O Si Si O O O Si O O O Si O O Si O O Si Si Si O Si O O O O Si O O Si Si Si O Si Si O O O O Hf Hf O Hf Hf O O O Hf Hf O O O O O O O O O O Hf O O O Hf Hf Hf O O O O O O Hf O Hf O O O O O O O O O Hf Hf Hf O O O Hf O O O Hf O O Hf Hf Hf O O Hf O O Hf O O Hf O Hf O O O O O Lu Nb Nb O O Lu O", "tags": "100010111110100100110000101010101110111100001000010111000110101000100110121112112212122212122221121221112221121211222221211111121211212222111122111111111111", "positions_angstrom": [[10.342, 10.495, 10.134], [2.773, 7.508, 6.146], [5.548, 6.995, 6.95], [3.584, 1.217, 7.891], [2.45, 1.232, 10.262], [3.217, 6.475, 8.656], [10.436, 4.81, 10.624], [3.529, 8.188, 14.341], [4.618, 10.323, 9.906], [4.786, 9.549, 11.324], [8.296, 2.493, 9.27], [2.497, 7.604, 7.745], [4.723, 8.104, 15.305], [8.548, 8.969, 5.988], [0.393, 4.509, 6.724], [0.452, 8.745, 12.153], [6.854, 7.806, 7.462], [10.115, 5.268, 9.087], [3.818, 1.204, 9.477], [4.791, 7.913, 11.216], [9.142, 8.653, 8.558], [6.147, 5.694, 6.188], [2.276, 0.732, 5.758], [8.913, 0.657, 7.525], [1.174, 3.865, 10.928], [10.33, 0.14, 5.38], [0.877, 0.623, 12.63], [8.212, 4.478, 7.432], [10.342, 10.242, 11.74], [4.796, 1.503, 5.608], [9.122, 4.056, 11.252], [2.027, 4.667, 6.678], [2.679, 6.711, 10.193], [8.778, 10.286, 12.157], [6.682, 4.188, 10.454], [0.05, 9.358, 8.978], [5.274, 4.021, 9.673], [3.608, 10.091, 12.324], [6.203, 10.03, 11.989], [2.423, 7.457, 12.248], [6.69, 4.342, 6.889], [7.545, 0.778, 5.264], [4.416, 7.71, 5.994], [2.776, 3.269, 6.268], [7.454, 0.348, 11.391], [5.593, 3.934, 8.031], [2.401, 5.958, 5.71], [9.656, 5.201, 7.54], [9.346, 6.672, 6.929], [7.408, 1.954, 11.644], [8.824, 0.057, 5.993], [3.891, 6.535, 11.427], [1.182, 7.458, 11.126], [0.891, 8.232, 9.747], [1.202, 10.078, 6.086], [2.55, 5.073, 8.166], [4.798, 6.534, 8.31], [0.173, 6.233, 11.388], [4.651, 2.546, 9.973], [6.364, 1.635, 6.021], [4.415, 5.214, 10.384], [6.475, 1.238, 7.604], [7.904, 3.186, 10.687], [3.366, 1.736, 6.375], [7.773, 1.135, 8.587], [0.888, 9.844, 7.676], [4.0, 4.6, 13.888], [8.456, 7.984, 7.254], [6.737, 3.186, 5.776], [4.303, 5.798, 12.834], [7.487, 0.098, 9.789], [1.851, 8.677, 5.492], [3.911, 2.755, 18.372], [4.143, 1.957, 21.984], [4.681, 9.254, 16.517], [7.68, 2.967, 18.31], [0.822, 8.008, 18.264], [2.392, 0.808, 22.408], [7.716, 9.473, 16.959], [0.548, 1.65, 16.508], [2.39, 9.874, 20.88], [5.895, 9.872, 20.879], [0.613, 4.298, 16.712], [4.143, 3.21, 20.402], [9.075, 9.882, 14.926], [5.895, 8.5, 22.349], [9.393, 8.499, 22.36], [7.654, 8.462, 20.397], [5.879, 9.561, 18.765], [2.391, 6.061, 22.409], [5.768, 6.913, 18.605], [4.143, 0.485, 20.593], [9.39, 4.619, 20.885], [7.642, 5.737, 20.589], [5.894, 0.808, 22.407], [0.808, 6.863, 16.649], [7.422, 8.031, 18.368], [4.142, 7.207, 21.981], [2.318, 5.406, 16.796], [0.635, 8.461, 20.397], [7.645, 3.212, 20.4], [0.141, 9.752, 17.565], [7.476, 4.165, 16.564], [5.874, 1.868, 18.407], [0.642, 0.488, 20.592], [2.389, 4.62, 20.887], [4.141, 5.734, 20.594], [0.521, 2.981, 18.243], [6.125, 4.396, 18.779], [5.894, 3.249, 22.355], [1.905, 10.026, 15.234], [7.645, 0.488, 20.589], [2.633, 6.916, 18.355], [9.37, 7.358, 18.419], [0.642, 3.21, 20.405], [2.388, 8.5, 22.349], [5.892, 6.059, 22.408], [7.645, 1.955, 21.982], [5.892, 4.621, 20.884], [5.834, 5.394, 17.034], [4.144, 8.46, 20.397], [5.479, 4.429, 14.792], [2.512, 9.479, 18.566], [5.837, 0.477, 16.914], [4.487, 6.857, 16.38], [9.335, 1.695, 18.463], [3.929, 1.229, 16.956], [7.644, 7.207, 21.98], [7.412, 6.858, 16.683], [9.388, 3.247, 22.358], [9.41, 0.526, 16.58], [2.183, 9.286, 13.349], [0.639, 7.208, 21.981], [2.266, 4.271, 18.737], [9.389, 6.056, 22.409], [9.393, 9.869, 20.882], [9.392, 0.804, 22.41], [0.64, 5.736, 20.593], [4.192, 8.162, 18.28], [8.157, 2.894, 14.014], [7.668, 1.668, 16.598], [2.077, 0.336, 16.957], [2.392, 3.25, 22.36], [0.642, 1.954, 21.987], [6.212, 8.202, 14.64], [2.871, 5.114, 14.954], [2.132, 1.765, 18.585], [4.144, 4.255, 17.104], [5.857, 1.252, 15.04], [9.455, 5.744, 16.739], [6.783, 2.897, 15.017], [8.04, 8.349, 15.187], [9.31, 4.348, 18.691], [9.155, 7.008, 14.875], [2.12, 2.346, 11.91], [3.578, 3.225, 13.215]]}, "run_times": ["melt and quench of 2 cells with the learned potential PET-MAD, 64 runs (156 atoms): 2,317 to 8,830 s each on 4 vCPUs (AMD EPYC, Intel Xeon).", "r²SCAN relaxation, 128 runs (156 atoms): 82 to 700 s each on 16 vCPUs (AMD EPYC, Intel Xeon).", "HSE06 single point, 4 runs (156 atoms): 394 to 645 s each on 16 vCPUs (AMD EPYC, Intel Xeon)."]}